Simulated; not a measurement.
{"formula": "Cr2FeRhN", "space_group": "Pmm2", "property": "magnetic moments under pressure", "method": {"name": "r²SCAN, from cells of slightly less and more volume with the shape and atoms relaxed, at 0 K", "program": "dft", "known_error": "In our tests of r²SCAN on three strongly magnetic metals, the net moment's fall with pressure was within 12% of the measured one in two of them, but three times too small in YFe₂, and in 29 crystals whose d ln m/d ln V was 1 or more, another meta-GGA found no magnetic order in half, and typically differed by a factor of two in the rest."}, "notes": ["r²SCAN can give V, Cr or Mn moments that are too large, or that the real metal lacks, and may then make it far too soft. In one test, on ten metals in which a third or more of the atoms were of those elements and had at least 1 μB, three bulk moduli were 24 to 43% below the measured ones, and the rest within 18%.", "The remaining notes are on the crystal's structure and ground state.", "A non-collinear magnetic order, of which none was calculated, may be lower.", "r²SCAN can give a metal moments that are too large, or that the real one lacks, and can choose the wrong order.", "r²SCAN puts the magnetic metals Cr, Fe and Co too low in energy beside many of their compounds, so this crystal's energy above the hull may be too high."], "caution": "The crystal's structure or ground state is in some doubt; see the notes after the results.", "values": {"log_moment_slope_with_log_volume": 1.2, "hydrostatic_bulk_modulus_GPa": 169}, "structure": {"cell": {"a": 3.866, "b": 3.892, "c": 3.919}, "sites": [["Cr", "1a", 0, 0, 0], ["Cr", "1c", 0.5, 0, 0.4615], ["Fe", "1b", 0, 0.5, 0.5283], ["Rh", "1d", 0.5, 0.5, 0.9884], ["N", "1a", 0, 0, 0.5061]], "relaxed_in": "r²SCAN", "starting_structure": "a calculated one from the Alexandria database"}, "ground_state": {"method": "r²SCAN", "program": "dft", "energy_above_hull_meV_per_atom": 177, "magnetic_order": "antiferromagnetic", "kind_of_order_is_decided_in_this_method": false}, "notes_on_the_results": {"notes": ["With 2% less and more volume (steps of 0.02 in ln V), and the shape and atoms relaxed, in the same magnetic order, the pressure changes by +3.53 and −3.25 GPa, which is a bulk modulus of 169 GPa. Each 1% of volume changes a by 0.31%, b by 0.38% and c by 0.32%.", "The integral of the spin density's size, which is 1.81 μB per atom, changes by −2.46% when squeezed and by +2.32% when stretched, so d ln m/d ln V is 1.20.", "The remaining notes are on the crystal's structure and ground state.", "The crystal's relaxation began in space group P4/mmm with 5 atoms in the primitive cell, and didn't keep that symmetry.", "The magnetic order is undecided, since the lowest states are too close to rank with confidence."]}, "run_times": {"this_property": ["r²SCAN relaxation in a fixed cell, 6 runs (10 atoms, 800 k-points, spin-polarised): from 24 s (3 steps) to 88 s (5 steps) on 16 vCPUs (Intel Xeon), summing to 5.2 min."]}}